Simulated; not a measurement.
{"formula": "Pd2Si", "space_group": "I4/mmm", "property": "electron–phonon coupling and superconductivity", "method": {"name": "Harmonic phonons and their coupling to the electrons by linear response in r²SCAN, without spin–orbit coupling, and then the isotropic Eliashberg equations, with an assumed μ* of 0.13, the conventional value (arXiv:cond-mat/9604124), which we take at the phonons' root mean square energy", "program": "dft", "known_error": "In our tests on 39 superconductors it gave 0.3 to 5.5 times the measured transition temperature, and typically 1.3 times, on 20 its λ was typically 1.5 times the value inferred from experiment, and a few metals that hardly superconduct, or don't, got transitions of up to 12 K."}, "notes": ["The mesh of phonons stands for a supercell 12 Å wide. The electrons' smearing of 0.4 eV, with which the phonons were calculated, can hide a weak charge-density wave. For the sums over the Fermi surface, the phonons and their coupling were interpolated onto a much denser mesh.", "A transition temperature of zero means that none was found down to 0.1 K."], "caution": "Some of these results are doubtful; see the notes after them.", "values": {"electron_phonon_coupling_lambda": 0.27, "lambda_by_the_element_that_moves": {"Pd": 0.2, "Si": 0.06}, "three_lowest_branches_share_of_lambda_percent": 61, "most_strongly_coupled_share_of_the_zone_that_gives_half_of_lambda_percent": 38, "superconducting_temperature_K": 0.0, "superconducting_temperature_at_other_mu_star_K": {"0.10": 0, "0.16": 0}, "superconducting_temperature_anisotropic_K": 0.0, "sommerfeld_coefficient_with_phonon_enhancement_mJ_per_K2_per_mol_of_formula_units": 2.9, "states_of_both_spins_at_fermi_level_per_eV_per_atom": 0.32, "plasma_energy_eV": 7.1, "root_mean_square_fermi_speed_1e6_m_per_s": 0.96, "coupling_weighted_logarithmic_mean_phonon_energy_meV": 15, "coupling_weighted_root_mean_square_phonon_energy_meV": 22, "lambda_times_mean_square_phonon_energy_meV2": 130, "phonon_energy_below_which_half_of_lambda_lies_meV": 13, "highest_phonon_energy_meV": 47}, "measured": ["Measured on Pd2Si (P-62m): Sommerfeld coefficient 0.553 mJ/(K²·mol of atoms) (low-temperature specific heat).", "Measured on Pd2Si (P-62m): plasma energy 2.8 eV (Drude fit to optical constants)."], "structure": {"cell": {"a": 3.948, "c": 5.893}, "sites": [["Pd", "4d", 0, 0.5, 0.25], ["Si", "2a", 0, 0, 0]], "relaxed_in": "r²SCAN", "starting_structure": "a calculated one from the Alexandria database"}, "ground_state": {"method": "r²SCAN", "program": "dft", "energy_above_hull_meV_per_atom": 61, "magnetic_order": "none"}, "notes_on_the_results": {"notes": ["The density of states is averaged over much less than 0.1 eV, and a mean over that range differs from it.", "With an eighth of the points on the mesh for the Fermi surface, λ comes out 3% higher. The full mesh's density of states is within 3% of the converged one. The phonons' own mesh wasn't refined. The phonons were calculated directly at none of the wavevectors that would double the primitive cell, so an instability there could be missed.", "The remaining notes are on the crystal's structure and ground state.", "The crystal lies 61 meV per atom above another structure of this formula, a measured one (COD 9017376) in space group P-62m."]}, "run_times": {"this_property": ["r²SCAN single point (3 atoms, 200 k-points): 4 s on 4 vCPUs (AMD EPYC).", "r²SCAN relaxation, 2 runs (3 atoms): 5 s (800 k-points, 2 steps) and 19 s (17×17×17 k-mesh, 4 steps) on 4 vCPUs.", "r²SCAN DFPT electron–phonon coupling with its ground state, Boltzmann resistivity and Eliashberg equations (3 atoms, 9×9×9 k-mesh, 3×3×3 q-mesh, 24×24×24 fine k- and q-mesh): 13 min on 16 vCPUs (AMD EPYC).", "Together these used 3.5 vCPU-hours."]}}